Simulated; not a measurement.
{"formula": "Mg2AlSbO6", "space_group": "R3", "property": "Seebeck coefficient against doping and temperature", "of": {"carriers": "holes"}, "method": {"name": "Boltzmann equation at a constant relaxation time, on HSE06's bands with spin–orbit coupling, as our own script fitted them to its levels and r²SCAN's", "program": "The DFT code and BoltzTraP2 26.3.1", "known_error": "In our only tests with gaps over 1 eV in r²SCAN, on three oxides and TiCoSb, whose gaps reach 2.2 eV, it fell short of all 14 measured coefficients, typically by a third."}, "notes": ["BoltzTraP2 interpolated the bands from 234 k-points that symmetry leaves distinct, and misses further points near the edges by about 2 meV.", "Each mass is that of one parabolic band with as many holes and the same conductivity or Seebeck coefficient.", "The values without an axis are for grains of all orientations side by side.", "While one sign of carrier conducts, the coefficient depends on how the relaxation time changes with energy, and not on its length. The second set of values has scattering in proportion to the density of states, which in doped crystals missed measurements by more, nearly always falling short, and sometimes had the wrong sign.", "Doping only moves the Fermi level in the static crystal's bands, which is crude at 10²¹ per cm³. Phonon drag and polarons are left out, and whether the crystal can be so doped or so heated isn't calculated.", "The remaining notes are on the crystal's structure and ground state.", "The gap in r²SCAN is typically 20 to 30% too narrow, by our tests."], "caution": "Some of these results are doubtful; see the notes after them.", "values": {"net_doping_per_cm3": [1e+18, 1e+19, 1e+20, 1e+21], "seebeck_coefficient_microvolt_per_K": {"300 K": [732, 534, 338, 157], "600 K": [832, 634, 436, 245], "900 K": [883, 684, 486, 291]}, "seebeck_coefficient_with_scattering_by_density_of_states_microvolt_per_K": {"300 K": [669, 471, 278, 113], "600 K": [771, 572, 375, 186], "900 K": [825, 627, 429, 234]}, "seebeck_coefficient_by_axis_microvolt_per_K": {"a": {"300 K": [720, 522, 326, 147], "600 K": [826, 628, 430, 240], "900 K": [881, 683, 484, 290]}, "c": {"300 K": [750, 551, 355, 169], "600 K": [840, 641, 443, 250], "900 K": [885, 686, 488, 292]}}, "conductivity_over_relaxation_time_1e18_per_ohm_m_s": {"300 K": [0.0091, 0.09, 0.89, 7.8], "600 K": [0.0069, 0.069, 0.69, 6.6], "900 K": [0.0057, 0.057, 0.57, 5.5]}, "conductivity_over_relaxation_time_by_axis_1e18_per_ohm_m_s": {"a": {"300 K": [0.008, 0.079, 0.78, 6.4], "600 K": [0.0056, 0.056, 0.56, 5.3], "900 K": [0.0046, 0.045, 0.45, 4.4]}, "c": {"300 K": [0.011, 0.11, 1.1, 11], "600 K": [0.0095, 0.095, 0.95, 9.2], "900 K": [0.008, 0.08, 0.8, 7.8]}}, "fermi_level_below_the_valence_band_top_eV": {"300 K": [-0.16, -0.1, -0.04, 0.04], "600 K": [-0.38, -0.26, -0.14, -0.01], "900 K": [-0.62, -0.44, -0.27, -0.08]}, "conductivity_mass_in_electron_masses": {"300 K": [3.1, 3.1, 3.2, 3.6], "600 K": [4.1, 4.1, 4.1, 4.3], "900 K": [4.9, 4.9, 5.0, 5.1]}, "seebeck_mass_in_electron_masses": {"300 K": [6.4, 6.4, 6.4, 6.5], "600 K": [6.9, 6.9, 6.9, 7.0], "900 K": [6.8, 6.8, 6.8, 6.8]}, "highest_power_factor_over_relaxation_time_1e10_W_per_m_K2_s": {"300 K": 19, "600 K": 39, "900 K": 47}, "doping_at_that_power_factor_per_cm3": {"300 K": 1e+21, "600 K": 1e+21, "900 K": 1e+21}, "seebeck_coefficient_at_that_power_factor_microvolt_per_K": {"300 K": 157, "600 K": 245, "900 K": 291}, "gap_of_these_bands_eV": 5.18}, "structure": {"cell": {"a": 5.072, "c": 13.479}, "sites": [["Mg", "3a", 0, 0, 0], ["Mg", "3a", 0, 0, 0.4996], ["Al", "3a", 0, 0, 0.2111], ["Sb", "3a", 0, 0, 0.7088], ["O", "9b", 0.0453, 0.6994, 0.2784], ["O", "9b", 0.0508, 0.3579, 0.7806]], "relaxed_in": "r²SCAN", "starting_structure": "a calculated one from the Alexandria database"}, "ground_state": {"method": "r²SCAN", "program": "dft", "energy_above_hull_meV_per_atom": 33, "magnetic_order": "none"}, "notes_on_the_results": {"notes": ["The bands are r²SCAN's, corrected by a fit to HSE06's own levels at 56 k-points. Near the edges the fit misses a point that is left out of it by about 4 meV, on average.", "The bands have a gap of 5.18 eV, against a gap of 4.16 eV in r²SCAN with spin–orbit coupling.", "Within 0.3 eV of their top, the valence bands have maxima at a point near k = (0.14, 0.13, 0.08) (6 valleys), at Γ (one valley, 0.12 eV lower), at Γ (one valley, 0.14 eV lower) and at the zone-boundary point k = (0, 0.5, 1) (3 valleys, 0.19 eV lower). Here k is in the reciprocal axes of the conventional cell. Valleys with a barrier of under 15 meV between them count as one.", "The highest power factor is sought among the dopings of 10¹⁷ to 10²¹ per cm³ that give the coefficient the carriers' own sign, and leave the Fermi level within 0.5 eV of the gap. At 300, 600 and 900 K it is still rising at one of those limits."]}, "run_times": {"this_property": ["r²SCAN+SOC single point with band energies, 5 runs (10 atoms, 98 k-points): from 8 s (bands at 10 k-points) to 17 s (bands at 136 k-points) on 16 vCPUs (AMD EPYC), summing to 54 s.", "Gaussian-process model of a hybrid's correction to the bands, 3 runs: 1 to 3 s each on 4 vCPUs (Intel Xeon), summing to 6 s.", "HSE06+SOC single point with band energies, 2 runs (10 atoms, 50 k-points, light settings): 44 s (bands at 20 k-points) and 73 s (bands at 26 k-points) on 16 vCPUs (AMD EPYC).", "BoltzTraP2, band interpolation and Boltzmann transport (10 atoms, 16 bands, 234 irreducible k-points): 14 s on 4 vCPUs (Intel Xeon).", "BoltzTraP2, band interpolation and search for valleys (10 atoms, 16 bands, 234 irreducible k-points): 5 s on 4 vCPUs (Intel Xeon).", "Together these used 47 vCPU-minutes."]}}